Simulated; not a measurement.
{"material": "Cu on CdS(000-1)", "family": "semiconductors under one contact", "design": {"semiconductor": "CdS", "face": "(000-1)", "contact": "Cu"}, "name": "Cu on CdS(000-1)", "semiconductor": "CdS", "semiconductor_face": "(000-1)", "contact": "Cu", "contact_structure": "fcc", "contact_space_group": "Fm-3m", "spin": "none, so any magnetic order is left out", "terminating_element": null, "segregated_element": null, "method": "Periodic cells of alternating semiconductor and contact, each with two interfaces and its own orientation of the contact, which takes the strain. The learned potential PET-MAD chose each cell's endings and arrangement. Our DFT code then relaxed all but the semiconductor's middle in r²SCAN (PAW, 480 eV). A barrier joins r²SCAN's Fermi level to the bulk's HSE06 band edges through the electrostatic potential in that middle, with spin–orbit coupling in the valence edge. It is the named face's, and the interface energy is the mean of that face's and the opposite one's. The interface energy is against the bulk semiconductor and the strained contact, whose strain energy is the learned potential's, at the chemical potentials given, which are in the middle of any range that is left free, and against the pure element for any added atoms. That with no reservoir has each cell at the potentials that favour it least, of those that the two crystals allow. A relaxation has settled once its forces are under 0.12 eV/Å and the next step promises under 0.03 eV, or once they are under 0.35 eV/Å and two steps have gained under 0.03 eV.", "check_against_measurements": {"summary": "The calculated electron barriers were compared with 84 published values, for cleanly laid metals and a few silicides on 16 semiconductors, and their difference between two semiconductors under one contact was 0.42 eV off (root mean square), or 0.38 eV without two partly finished cases. Diamond, SiC, GaN and ZnO were then set aside, as their barriers had been 0.6 to 1.2 eV off in separate checks of changing the contact, and on the other eleven it was 0.30 eV off, against 0.58 eV for predicting none, with barriers that were 0.16 eV too low on average, and nearly 0.4 eV on ZnS, ZnTe and CdTe. The difference between two contacts on one III–V crystal was worse than predicting none, and so was that between two nitrides or other such compounds on Si or Ge. On Ge, counting a later comparison, six of the seven contacts that were calculated under 0.35 eV measure 0.49 to 0.60. The ordered alloys, InAs, GaSb, AlSb, AlP, BP, BAs, BeTe, CdSe, the polar faces of CdS, compound contacts on any of these but Si and Ge, hole barriers, interface energies and the effect of changing the face are unchecked.", "properties": {"electron barrier": {"bar": "missed, with an error in a change of 0.42 eV, against a bar of 0.40 and 1.50 for predicting no change, once two partly finished cases are counted", "least_change_taken_as_resolved": "0.45 eV"}}, "failed": {"a barrier's change between two contacts on one III–V crystal": "an error in a change of 0.22 eV, against a bar of 0.40 and 0.17 for predicting no change", "a barrier's change between two nitrides or other such compounds on Si or Ge": "an error in a change of 0.36 eV, against a bar of 0.40 and 0.26 for predicting no change"}}, "notes": ["on this polar face the barrier is rough, as the potential's slope in the semiconductor's middle is followed in a straight line to the face", "every interface is clean and at 0 K; the search lets the outer 3 to 4 Å of each crystal mix, which for a reactive metal can take up most or all of the contact, as that may be only 11 Å thick", "the search is short and can miss the lowest arrangement, and the barriers have no image lowering or band bending", "the k-mesh is shifted to leave out the zone's centre, so states at a band's very edge aren't sampled; a negative barrier means that the Fermi level lies in the band, and its size is rough", "VASP supplied the band edges' small steps from the k-mesh to the true extrema, and the spin–orbit shift", "the search could add or remove outer atoms, so the element that meets the contact needn't be the one that usually ends this face"], "caution": "Some of these results are doubtful; see the notes after them.", "electron_barrier_eV": 0.29, "hole_barrier_eV": 1.87, "hse06_band_gap_eV": 2.16, "interface_energy_J_per_m2": 0.84, "interface_energy_with_no_reservoir_J_per_m2": 1.37, "values_are": "means over the cells", "cells_without_a_result": 0, "barrier_standard_error_eV": 0.1, "barrier_standard_error_is": "from these cells' scatter", "chemical_potentials_against_the_elements_eV": {"Cd": -0.81, "S": -0.81, "Cu": 0.0}, "cells": [{"contact_face": "(110)", "contact_strains_percent": [1.0, -1.1], "area_angstrom2": 90.4, "formula": "Cd42Cu99S49", "electron_barrier_eV": 0.2, "hole_barrier_eV": 1.96, "interface_energy_J_per_m2": 0.81, "rough_electron_barrier_at_the_opposite_face_eV": 0.3, "k_mesh": [4, 2, 1], "largest_force_eV_per_angstrom": 0.103, "relaxation_settled": true, "thickest_mixed_layer_angstrom": 0.3, "contact_atoms": 99, "contact_atoms_over_3.6_angstrom_from_the_semiconductors": 63, "structure_from_the_learned_potential": {"lattice_angstrom": [[6.256, 3.612, 0.0], [-6.256, 10.835, 0.0], [0.663, 3.627, 38.223]], "species": ["Cu", "Cu", "Cu", "Cu", "Cu", "Cu", "Cu", "Cu", "Cu", "Cu", "Cu", "Cu", "Cu", "Cu", "Cu", "Cu", "Cu", "Cu", "Cu", "Cu", "Cu", "Cu", "Cu", "Cu", "Cu", "Cu", "Cu", "Cu", "Cu", "Cu", "S", "S", "S", "S", "S", "S", "Cd", "Cd", "Cd", "Cd", "Cd", "Cd", "S", "S", "S", "S", "S", "S", "Cd", "Cd", "Cd", "Cd", "Cd", "Cd", "S", "S", "S", "S", "S", "S", "Cd", "Cd", "Cd", "Cd", "Cd", "Cd", "S", "S", "S", "S", "S", "S", "Cd", "Cd", "Cd", "Cd", "Cd", "Cd", "S", "S", "S", "S", "S", "S", "Cd", "Cd", "Cd", "Cd", "Cd", "Cd", "S", "S", "S", "S", "S", "S", "Cd", "Cd", "Cd", "Cd", "Cd", "Cd", "S", "S", "S", "S", "S", "S", "Cd", "Cd", "Cd", "Cd", "Cd", "Cd", "S", "S", "S", "S", "S", "S", "Cu", "Cu", "Cu", "Cu", "Cu", "Cu", "Cu", "Cu", "Cu", "S", "Cu", "Cu", "Cu", "Cu", "Cu", "Cu", "Cu", "Cu", "Cu", "Cu", "Cu", "Cu", "Cu", "Cu", "Cu", "Cu", "Cu", "Cu", "Cu", "Cu", "Cu", "Cu", "Cu", "Cu", "Cu", "Cu", "Cu", "Cu", "Cu", "Cu", "Cu", "Cu", "Cu", "Cu", "Cu", "Cu", "Cu", "Cu", "Cu", "Cu", "Cu", "Cu", "Cu", "Cu", "Cu", "Cu", "Cu", "Cu", "Cu", "Cu", "Cu", "Cu", "Cu", "Cu", "Cu", "Cu", "Cu", "Cu", "Cu", "Cu"], "cartesian_positions_angstrom": [[2.79, 6.069, -15.008], [-4.075, 10.771, -15.013], [-0.302, 4.283, -15.005], [-1.578, 6.432, -14.991], [-0.941, 12.58, -15.012], [0.288, 10.396, -14.999], [4.07, 3.921, -15.009], [-2.799, 8.615, -14.999], [0.919, 2.103, -15.008], [1.566, 8.249, -14.986], [-3.774, 6.651, -13.8], [1.881, 4.078, -13.794], [-2.495, 4.426, -13.782], [3.122, 1.924, -13.799], [-1.885, 10.596, -13.788], [-0.006, 0.119, -13.787], [-5.01, 8.786, -13.784], [-1.264, 2.3, -13.754], [0.609, 6.276, -13.731], [-0.617, 8.398, -13.702], [-4.082, 10.774, -12.438], [2.719, 5.981, -12.42], [-0.946, 12.591, -12.438], [0.221, 10.412, -12.424], [4.108, 3.905, -12.433], [0.914, 2.056, -12.43], [-2.776, 8.675, -12.419], [-0.178, 4.298, -12.409], [-1.763, 6.35, -12.396], [1.74, 8.387, -12.373], [0.105, 7.158, -11.478], [-2.149, 3.838, -11.44], [-4.019, 7.066, -11.401], [2.039, 3.801, -11.403], [0.024, 0.067, -11.403], [-1.96, 10.728, -11.397], [0.003, 7.212, -8.891], [4.156, 7.249, -8.858], [2.104, 10.818, -8.812], [2.081, 3.644, -8.807], [-2.059, 10.829, -8.794], [0.011, 0.026, -8.799], [-4.144, 12.06, -8.079], [0.027, 12.053, -8.075], [4.176, 4.844, -8.072], [-2.066, 8.414, -8.068], [-0.018, 4.822, -8.059], [2.062, 8.413, -8.054], [0.0, 12.039, -5.5], [-4.17, 12.039, -5.5], [2.085, 8.427, -5.5], [-2.085, 8.427, -5.5], [4.17, 4.816, -5.5], [0.0, 4.816, -5.5], [2.085, 10.835, -4.666], [-2.085, 10.835, -4.666], [4.17, 7.223, -4.666], [0.0, 7.223, -4.666], [0.0, 0.0, -4.666], [2.085, 3.612, -4.666], [2.085, 10.835, -2.112], [-2.085, 10.835, -2.112], [4.17, 7.223, -2.112], [0.0, 7.223, -2.112], [0.0, 0.0, -2.112], [2.085, 3.612, -2.112], [0.0, 12.039, -1.277], [-4.17, 12.039, -1.277], [2.085, 8.427, -1.277], [-2.085, 8.427, -1.277], [4.17, 4.816, -1.277], [0.0, 4.816, -1.277], [0.0, 12.039, 1.277], [-4.17, 12.039, 1.277], [2.085, 8.427, 1.277], [-2.085, 8.427, 1.277], [4.17, 4.816, 1.277], [0.0, 4.816, 1.277], [2.085, 10.835, 2.112], [-2.085, 10.835, 2.112], [4.17, 7.223, 2.112], [0.0, 7.223, 2.112], [0.0, 0.0, 2.112], [2.085, 3.612, 2.112], [2.085, 10.835, 4.666], [-2.085, 10.835, 4.666], [4.17, 7.223, 4.666], [0.0, 7.223, 4.666], [0.0, 0.0, 4.666], [2.085, 3.612, 4.666], [0.0, 12.039, 5.5], [-4.17, 12.039, 5.5], [2.085, 8.427, 5.5], [-2.085, 8.427, 5.5], [4.17, 4.816, 5.5], [0.0, 4.816, 5.5], [-0.053, 4.783, 8.034], [2.119, 8.402, 8.037], [4.166, 4.852, 8.038], [-0.03, 12.022, 8.039], [-4.165, 12.037, 8.047], [-2.084, 8.428, 8.046], [2.072, 3.642, 8.83], [0.022, 7.196, 8.828], [6.239, 3.611, 8.838], [2.074, 10.818, 8.836], [-2.101, 10.823, 8.89], [4.16, 7.214, 9.019], [2.108, 3.682, 11.339], [0.074, 7.201, 11.34], [-4.148, 7.285, 11.358], [-6.186, 10.821, 11.358], [-2.144, 10.797, 11.464], [4.17, 7.22, 11.586], [-2.008, 8.336, 12.132], [2.049, 1.312, 12.132], [-0.016, 12.028, 12.213], [2.03, 8.494, 12.372], [4.205, 4.73, 12.371], [0.014, 4.819, 12.404], [-1.852, 8.074, 14.371], [1.902, 1.575, 14.371], [1.3, 9.836, 14.367], [5.002, 3.421, 14.362], [0.655, 3.753, 14.396], [-0.587, 5.903, 14.398], [0.027, 12.048, 14.432], [2.542, 7.708, 14.436], [3.78, 5.561, 14.435], [-3.1, 10.24, 14.746], [-5.312, 10.432, 15.65], [-4.044, 8.23, 15.652], [-0.887, 10.052, 15.655], [-2.159, 12.252, 15.652], [0.321, 7.876, 15.646], [-0.264, 1.775, 15.641], [-2.758, 6.098, 15.644], [2.818, 3.554, 15.646], [-1.546, 3.916, 15.658], [1.608, 5.739, 15.66], [5.04, 3.374, 16.848], [1.277, 9.891, 16.855], [0.652, 3.751, 16.883], [0.03, 12.05, 16.908], [-0.591, 5.905, 16.89], [2.533, 7.718, 16.897], [-1.834, 8.054, 16.91], [1.892, 1.6, 16.908], [3.784, 5.55, 16.898], [-3.099, 10.243, 17.03], [-1.529, 3.929, 18.173], [1.59, 5.73, 18.173], [-2.796, 6.089, 18.168], [0.351, 7.906, 18.168], [-4.045, 8.246, 18.194], [-0.894, 10.066, 18.194], [-5.302, 10.426, 18.191], [-2.153, 12.244, 18.191], [-0.292, 1.752, 18.164], [2.856, 3.569, 18.165], [2.533, 7.717, 19.42], [-0.598, 5.917, 19.423], [1.283, 9.882, 19.433], [-1.848, 8.081, 19.429], [0.03, 12.052, 19.447], [-3.098, 10.245, 19.453], [5.032, 3.387, 19.42], [1.907, 1.577, 19.424], [3.782, 5.554, 19.42], [0.657, 3.742, 19.414], [0.343, 7.9, 20.692], [-2.786, 6.093, 20.691], [-0.905, 10.066, 20.708], [-4.037, 8.257, 20.709], [-2.156, 12.235, 20.704], [-5.291, 10.426, 20.703], [2.844, 3.565, 20.686], [-0.282, 1.76, 20.686], [1.59, 5.731, 20.688], [-1.531, 3.93, 20.688], [-1.844, 8.077, 21.963], [1.28, 9.889, 21.974], [-3.099, 10.249, 21.962], [0.035, 12.046, 21.984], [1.911, 1.573, 21.953], [5.032, 3.39, 21.946], [0.657, 3.745, 21.942], [3.782, 5.555, 21.944], [-0.599, 5.92, 21.959], [2.535, 7.714, 21.945]]}, "structure_relaxed_in_r2scan": {"lattice_angstrom": [[6.256, 3.612, 0.0], [-6.256, 10.835, 0.0], [0.642, 3.643, 38.302]], "species": ["Cu", "Cu", "Cu", "Cu", "Cu", "Cu", "Cu", "Cu", "Cu", "Cu", "Cu", "Cu", "Cu", "Cu", "Cu", "Cu", "Cu", "Cu", "Cu", "Cu", "Cu", "Cu", "Cu", "Cu", "Cu", "Cu", "Cu", "Cu", "Cu", "Cu", "S", "S", "S", "S", "S", "S", "Cd", "Cd", "Cd", "Cd", "Cd", "Cd", "S", "S", "S", "S", "S", "S", "Cd", "Cd", "Cd", "Cd", "Cd", "Cd", "S", "S", "S", "S", "S", "S", "Cd", "Cd", "Cd", "Cd", "Cd", "Cd", "S", "S", "S", "S", "S", "S", "Cd", "Cd", "Cd", "Cd", "Cd", "Cd", "S", "S", "S", "S", "S", "S", "Cd", "Cd", "Cd", "Cd", "Cd", "Cd", "S", "S", "S", "S", "S", "S", "Cd", "Cd", "Cd", "Cd", "Cd", "Cd", "S", "S", "S", "S", "S", "S", "Cd", "Cd", "Cd", "Cd", "Cd", "Cd", "S", "S", "S", "S", "S", "S", "Cu", "Cu", "Cu", "Cu", "Cu", "Cu", "Cu", "Cu", "Cu", "S", "Cu", "Cu", "Cu", "Cu", "Cu", "Cu", "Cu", "Cu", "Cu", "Cu", "Cu", "Cu", "Cu", "Cu", "Cu", "Cu", "Cu", "Cu", "Cu", "Cu", "Cu", "Cu", "Cu", "Cu", "Cu", "Cu", "Cu", "Cu", "Cu", "Cu", "Cu", "Cu", "Cu", "Cu", "Cu", "Cu", "Cu", "Cu", "Cu", "Cu", "Cu", "Cu", "Cu", "Cu", "Cu", "Cu", "Cu", "Cu", "Cu", "Cu", "Cu", "Cu", "Cu", "Cu", "Cu", "Cu", "Cu", "Cu", "Cu", "Cu"], "cartesian_positions_angstrom": [[2.806, 6.068, -15.022], [-4.069, 10.775, -15.042], [-0.294, 4.278, -15.021], [-1.569, 6.434, -15.003], [-0.933, 12.586, -15.042], [0.298, 10.402, -15.018], [4.08, 3.915, -15.04], [-2.794, 8.618, -15.018], [0.934, 2.099, -15.039], [1.577, 8.25, -15.001], [-3.769, 6.656, -13.824], [1.888, 4.08, -13.828], [-2.488, 4.435, -13.817], [3.132, 1.925, -13.857], [-1.878, 10.602, -13.815], [0.003, 0.119, -13.814], [-5.005, 8.795, -13.847], [-1.253, 2.296, -13.818], [0.62, 6.276, -13.751], [-0.611, 8.408, -13.736], [-4.08, 10.783, -12.483], [2.754, 6.009, -12.46], [-0.935, 12.601, -12.483], [0.254, 10.43, -12.459], [4.096, 3.912, -12.478], [0.93, 2.082, -12.478], [-2.794, 8.669, -12.458], [-0.211, 4.292, -12.457], [-1.743, 6.366, -12.416], [1.728, 8.375, -12.409], [0.12, 7.145, -11.457], [-2.166, 3.882, -11.403], [-4.004, 7.06, -11.372], [2.029, 3.835, -11.393], [0.011, 0.11, -11.39], [-1.951, 10.732, -11.391], [0.006, 7.222, -8.914], [4.164, 7.25, -8.868], [2.099, 10.832, -8.838], [2.086, 3.639, -8.844], [-2.064, 10.834, -8.839], [0.011, 0.024, -8.838], [-4.146, 12.059, -8.05], [0.017, 12.056, -8.046], [4.176, 4.844, -8.046], [-2.066, 8.424, -8.041], [-0.006, 4.827, -8.038], [2.069, 8.424, -8.03], [0.0, 12.039, -5.5], [-4.17, 12.039, -5.5], [2.085, 8.427, -5.5], [-2.085, 8.427, -5.5], [4.17, 4.816, -5.5], [0.0, 4.816, -5.5], [2.085, 10.835, -4.666], [-2.085, 10.835, -4.666], [4.17, 7.223, -4.666], [0.0, 7.223, -4.666], [0.0, 0.0, -4.666], [2.085, 3.612, -4.666], [2.085, 10.835, -2.112], [-2.085, 10.835, -2.112], [4.17, 7.223, -2.112], [0.0, 7.223, -2.112], [0.0, 0.0, -2.112], [2.085, 3.612, -2.112], [0.0, 12.039, -1.277], [-4.17, 12.039, -1.277], [2.085, 8.427, -1.277], [-2.085, 8.427, -1.277], [4.17, 4.816, -1.277], [0.0, 4.816, -1.277], [0.0, 12.039, 1.277], [-4.17, 12.039, 1.277], [2.085, 8.427, 1.277], [-2.085, 8.427, 1.277], [4.17, 4.816, 1.277], [0.0, 4.816, 1.277], [2.085, 10.835, 2.112], [-2.085, 10.835, 2.112], [4.17, 7.223, 2.112], [0.0, 7.223, 2.112], [0.0, 0.0, 2.112], [2.085, 3.612, 2.112], [2.085, 10.835, 4.666], [-2.085, 10.835, 4.666], [4.17, 7.223, 4.666], [0.0, 7.223, 4.666], [0.0, 0.0, 4.666], [2.085, 3.612, 4.666], [0.0, 12.039, 5.5], [-4.17, 12.039, 5.5], [2.085, 8.427, 5.5], [-2.085, 8.427, 5.5], [4.17, 4.816, 5.5], [0.0, 4.816, 5.5], [-0.046, 4.787, 8.044], [2.119, 8.402, 8.047], [4.166, 4.851, 8.048], [-0.022, 12.024, 8.05], [-4.16, 12.039, 8.059], [-2.078, 8.43, 8.058], [2.074, 3.639, 8.831], [0.024, 7.197, 8.83], [6.242, 3.614, 8.828], [2.081, 10.818, 8.83], [-2.094, 10.825, 8.887], [4.164, 7.215, 8.997], [2.11, 3.684, 11.36], [0.086, 7.2, 11.358], [-4.139, 7.262, 11.371], [-6.2, 10.83, 11.368], [-2.116, 10.805, 11.479], [4.179, 7.222, 11.584], [-2.006, 8.346, 12.126], [2.065, 1.296, 12.12], [0.008, 12.034, 12.196], [2.043, 8.485, 12.358], [4.205, 4.739, 12.348], [0.016, 4.82, 12.399], [-1.854, 8.074, 14.368], [1.903, 1.567, 14.359], [1.303, 9.836, 14.386], [5.008, 3.419, 14.373], [0.654, 3.755, 14.396], [-0.582, 5.896, 14.405], [0.029, 12.048, 14.413], [2.536, 7.713, 14.435], [3.784, 5.551, 14.425], [-3.101, 10.233, 14.704], [-5.31, 10.428, 15.645], [-4.044, 8.234, 15.652], [-0.891, 10.055, 15.652], [-2.158, 12.248, 15.645], [0.315, 7.877, 15.649], [-0.258, 1.774, 15.636], [-2.755, 6.102, 15.647], [2.817, 3.547, 15.638], [-1.556, 3.909, 15.658], [1.619, 5.742, 15.659], [5.039, 3.373, 16.846], [1.275, 9.89, 16.858], [0.647, 3.758, 16.875], [0.027, 12.051, 16.906], [-0.589, 5.899, 16.883], [2.526, 7.726, 16.892], [-1.836, 8.056, 16.917], [1.891, 1.602, 16.902], [3.787, 5.544, 16.882], [-3.1, 10.246, 17.021], [-1.529, 3.931, 18.192], [1.587, 5.73, 18.193], [-2.801, 6.088, 18.188], [0.354, 7.909, 18.188], [-4.047, 8.247, 18.215], [-0.895, 10.067, 18.216], [-5.302, 10.43, 18.208], [-2.157, 12.246, 18.208], [-0.298, 1.751, 18.173], [2.858, 3.573, 18.173], [2.531, 7.72, 19.436], [-0.604, 5.926, 19.439], [1.281, 9.885, 19.459], [-1.853, 8.088, 19.44], [0.024, 12.062, 19.459], [-3.098, 10.246, 19.481], [5.03, 3.391, 19.435], [1.904, 1.581, 19.426], [3.778, 5.56, 19.427], [0.66, 3.737, 19.424], [0.341, 7.909, 20.725], [-2.793, 6.1, 20.725], [-0.905, 10.076, 20.747], [-4.048, 8.262, 20.747], [-2.155, 12.243, 20.737], [-5.298, 10.428, 20.737], [2.841, 3.574, 20.71], [-0.289, 1.767, 20.71], [1.585, 5.737, 20.708], [-1.534, 3.936, 20.708], [-1.848, 8.08, 21.984], [1.272, 9.901, 22.028], [-3.109, 10.265, 22.0], [0.029, 12.054, 22.025], [1.904, 1.583, 21.963], [5.023, 3.403, 21.978], [0.65, 3.754, 21.959], [3.775, 5.565, 21.952], [-0.605, 5.928, 21.979], [2.53, 7.721, 21.961]]}}, {"contact_face": "(110)", "contact_strains_percent": [3.1, 1.0], "area_angstrom2": 75.3, "formula": "Cd35Cu79S41", "electron_barrier_eV": 0.26, "hole_barrier_eV": 1.9, "interface_energy_J_per_m2": 0.78, "rough_electron_barrier_at_the_opposite_face_eV": 0.18, "k_mesh": [4, 4, 1], "largest_force_eV_per_angstrom": 0.077, "relaxation_settled": true, "thickest_mixed_layer_angstrom": 0.4, "contact_atoms": 79, "contact_atoms_over_3.6_angstrom_from_the_semiconductors": 49, "structure_from_the_learned_potential": {"lattice_angstrom": [[6.256, 3.612, 0.0], [-8.341, 7.223, 0.0], [-1.717, 0.524, 38.071]], "species": ["Cu", "Cu", "Cu", "Cu", "Cu", "Cu", "Cu", "Cu", "Cu", "Cu", "Cu", "Cu", "Cu", "Cu", "Cu", "Cu", "Cu", "Cu", "Cu", "Cu", "Cu", "Cu", "Cu", "Cu", "S", "S", "S", "S", "S", "Cd", "Cd", "Cd", "Cd", "Cd", "S", "S", "S", "S", "S", "Cd", "Cd", "Cd", "Cd", "Cd", "S", "S", "S", "S", "S", "Cd", "Cd", "Cd", "Cd", "Cd", "S", "S", "S", "S", "S", "Cd", "Cd", "Cd", "Cd", "Cd", "S", "S", "S", "S", "S", "Cd", "Cd", "Cd", "Cd", "Cd", "S", "S", "S", "S", "S", "Cd", "Cd", "Cd", "Cd", "Cd", "S", "S", "S", "S", "S", "Cd", "Cd", "Cd", "Cd", "Cd", "S", "S", "S", "S", "S", "Cu", "Cu", "Cu", "Cu", "Cu", "Cu", "Cu", "S", "Cu", "Cu", "Cu", "Cu", "Cu", "Cu", "Cu", "Cu", "Cu", "Cu", "Cu", "Cu", "Cu", "Cu", "Cu", "Cu", "Cu", "Cu", "Cu", "Cu", "Cu", "Cu", "Cu", "Cu", "Cu", "Cu", "Cu", "Cu", "Cu", "Cu", "Cu", "Cu", "Cu", "Cu", "Cu", "Cu", "Cu", "Cu", "Cu", "Cu", "Cu", "Cu", "Cu", "Cu", "Cu", "Cu", "Cu", "Cu"], "cartesian_positions_angstrom": [[-2.801, 8.601, -14.95], [-0.198, 4.089, -14.936], [2.881, 5.866, -14.936], [-5.979, 6.765, -14.95], [4.21, 3.621, -14.956], [1.084, 1.817, -14.956], [-4.638, 4.534, -14.925], [-1.541, 6.322, -14.92], [-2.41, 4.25, -13.752], [-3.768, 6.603, -13.76], [2.001, 3.84, -13.751], [-1.919, 10.628, -13.756], [-1.133, 2.043, -13.733], [-5.039, 8.81, -13.738], [-0.596, 8.334, -13.642], [0.673, 6.135, -13.628], [4.212, 3.62, -12.403], [1.086, 1.818, -12.404], [-0.119, 4.059, -12.385], [-2.787, 8.683, -12.397], [2.867, 5.786, -12.384], [-6.055, 6.794, -12.394], [-4.431, 4.654, -12.363], [-1.762, 6.191, -12.344], [0.03, 7.241, -11.504], [-2.146, 3.801, -11.399], [-4.027, 7.061, -11.405], [2.081, 3.708, -11.387], [-1.996, 10.771, -11.391], [0.0, 7.227, -8.925], [-4.151, 7.208, -8.829], [-2.091, 3.64, -8.823], [2.09, 3.633, -8.793], [-2.066, 10.832, -8.798], [-6.23, 8.437, -8.076], [4.191, 4.836, -8.076], [-0.002, 4.839, -8.068], [-2.069, 8.418, -8.069], [-4.196, 4.804, -8.057], [-6.256, 8.427, -5.5], [-4.17, 4.816, -5.5], [-2.085, 8.427, -5.5], [4.17, 4.816, -5.5], [0.0, 4.816, -5.5], [-4.17, 7.223, -4.666], [-2.085, 3.612, -4.666], [0.0, 7.223, -4.666], [0.0, 0.0, -4.666], [2.085, 3.612, -4.666], [-4.17, 7.223, -2.112], [-2.085, 3.612, -2.112], [0.0, 7.223, -2.112], [0.0, 0.0, -2.112], [2.085, 3.612, -2.112], [-6.256, 8.427, -1.277], [-4.17, 4.816, -1.277], [-2.085, 8.427, -1.277], [4.17, 4.816, -1.277], [0.0, 4.816, -1.277], [-6.256, 8.427, 1.277], [-4.17, 4.816, 1.277], [-2.085, 8.427, 1.277], [4.17, 4.816, 1.277], [0.0, 4.816, 1.277], [-4.17, 7.223, 2.112], [-2.085, 3.612, 2.112], [0.0, 7.223, 2.112], [0.0, 0.0, 2.112], [2.085, 3.612, 2.112], [-4.17, 7.223, 4.666], [-2.085, 3.612, 4.666], [0.0, 7.223, 4.666], [0.0, 0.0, 4.666], [2.085, 3.612, 4.666], [-6.256, 8.427, 5.5], [-4.17, 4.816, 5.5], [-2.085, 8.427, 5.5], [4.17, 4.816, 5.5], [0.0, 4.816, 5.5], [4.166, 4.821, 8.027], [-6.251, 8.418, 8.027], [-4.204, 4.795, 8.047], [0.006, 4.815, 8.055], [-2.082, 8.43, 8.055], [-4.178, 7.214, 8.864], [-2.096, 3.607, 8.862], [-0.006, 0.03, 8.874], [2.108, 3.59, 8.874], [-0.021, 7.211, 8.914], [-0.017, 0.114, 11.391], [-2.071, 3.669, 11.385], [2.177, 3.534, 11.392], [-4.108, 7.204, 11.387], [-0.077, 7.178, 11.487], [0.086, 4.705, 12.15], [-2.135, 8.555, 12.156], [-4.197, 4.798, 12.219], [4.121, 4.871, 12.408], [-6.229, 8.352, 12.409], [0.279, 4.352, 14.37], [-2.343, 8.895, 14.378], [-2.819, 2.499, 14.371], [-5.496, 7.137, 14.374], [1.573, 2.122, 14.403], [4.715, 3.905, 14.402], [-4.158, 4.82, 14.434], [-1.028, 6.623, 14.754], [-1.939, 4.566, 15.624], [-3.264, 6.867, 15.63], [-0.122, 8.684, 15.628], [1.21, 6.381, 15.624], [-4.53, 9.126, 15.627], [2.472, 4.124, 15.624], [-0.612, 2.342, 15.623], [-7.699, 7.294, 15.629], [-2.864, 2.584, 16.822], [-5.445, 7.056, 16.824], [-4.156, 4.821, 16.875], [1.583, 2.105, 16.854], [4.703, 3.923, 16.85], [-2.35, 8.915, 16.879], [0.294, 4.336, 16.867], [-1.028, 6.624, 17.015], [-7.657, 7.311, 18.124], [-4.56, 9.098, 18.124], [-0.652, 2.331, 18.12], [2.506, 4.154, 18.118], [-1.946, 4.58, 18.153], [1.203, 6.399, 18.153], [-3.254, 6.858, 18.16], [-0.114, 8.671, 18.159], [4.711, 3.911, 19.348], [1.576, 2.12, 19.358], [-2.85, 2.56, 19.366], [0.275, 4.372, 19.355], [-4.156, 4.824, 19.382], [-1.027, 6.626, 19.425], [-5.459, 7.081, 19.366], [-2.33, 8.885, 19.379], [2.493, 4.144, 20.61], [-0.636, 2.338, 20.611], [1.19, 6.402, 20.636], [-1.939, 4.595, 20.636], [-0.117, 8.661, 20.645], [-3.242, 6.857, 20.646], [-7.674, 7.304, 20.615], [-4.544, 9.112, 20.616], [0.281, 4.365, 21.85], [-2.854, 2.571, 21.873], [-1.03, 6.635, 21.928], [-4.151, 4.818, 21.877], [-2.325, 8.878, 21.907], [-5.462, 7.088, 21.866], [4.704, 3.927, 21.845], [1.585, 2.107, 21.866]]}, "structure_relaxed_in_r2scan": {"lattice_angstrom": [[6.256, 3.612, 0.0], [-8.341, 7.223, 0.0], [-1.731, 0.554, 38.089]], "species": ["Cu", "Cu", "Cu", "Cu", "Cu", "Cu", "Cu", "Cu", "Cu", "Cu", "Cu", "Cu", "Cu", "Cu", "Cu", "Cu", "Cu", "Cu", "Cu", "Cu", "Cu", "Cu", "Cu", "Cu", "S", "S", "S", "S", "S", "Cd", "Cd", "Cd", "Cd", "Cd", "S", "S", "S", "S", "S", "Cd", "Cd", "Cd", "Cd", "Cd", "S", "S", "S", "S", "S", "Cd", "Cd", "Cd", "Cd", "Cd", "S", "S", "S", "S", "S", "Cd", "Cd", "Cd", "Cd", "Cd", "S", "S", "S", "S", "S", "Cd", "Cd", "Cd", "Cd", "Cd", "S", "S", "S", "S", "S", "Cd", "Cd", "Cd", "Cd", "Cd", "S", "S", "S", "S", "S", "Cd", "Cd", "Cd", "Cd", "Cd", "S", "S", "S", "S", "S", "Cu", "Cu", "Cu", "Cu", "Cu", "Cu", "Cu", "S", "Cu", "Cu", "Cu", "Cu", "Cu", "Cu", "Cu", "Cu", "Cu", "Cu", "Cu", "Cu", "Cu", "Cu", "Cu", "Cu", "Cu", "Cu", "Cu", "Cu", "Cu", "Cu", "Cu", "Cu", "Cu", "Cu", "Cu", "Cu", "Cu", "Cu", "Cu", "Cu", "Cu", "Cu", "Cu", "Cu", "Cu", "Cu", "Cu", "Cu", "Cu", "Cu", "Cu", "Cu", "Cu", "Cu", "Cu", "Cu"], "cartesian_positions_angstrom": [[-2.801, 8.583, -14.964], [-0.194, 4.069, -14.952], [2.889, 5.845, -14.95], [-5.979, 6.748, -14.96], [4.214, 3.602, -14.969], [1.09, 1.796, -14.977], [-4.64, 4.512, -14.934], [-1.538, 6.308, -14.927], [-2.411, 4.232, -13.778], [-3.767, 6.587, -13.774], [1.999, 3.82, -13.769], [-1.92, 10.611, -13.768], [-1.128, 2.022, -13.781], [-5.041, 8.8, -13.786], [-0.595, 8.324, -13.672], [0.673, 6.118, -13.657], [4.21, 3.605, -12.444], [1.086, 1.808, -12.449], [-0.149, 4.034, -12.425], [-2.808, 8.652, -12.441], [2.895, 5.791, -12.422], [-6.034, 6.789, -12.432], [-4.44, 4.626, -12.391], [-1.74, 6.182, -12.378], [0.018, 7.248, -11.501], [-2.165, 3.82, -11.387], [-4.027, 7.043, -11.393], [2.066, 3.734, -11.394], [-1.992, 10.761, -11.385], [-0.004, 7.229, -8.947], [-4.158, 7.212, -8.848], [-2.094, 3.633, -8.838], [2.081, 3.633, -8.823], [-2.072, 10.83, -8.826], [-6.237, 8.44, -8.052], [4.183, 4.83, -8.052], [-0.007, 4.841, -8.048], [-2.073, 8.418, -8.046], [-4.198, 4.804, -8.037], [-6.256, 8.427, -5.5], [-4.17, 4.816, -5.5], [-2.085, 8.427, -5.5], [4.17, 4.816, -5.5], [0.0, 4.816, -5.5], [-4.17, 7.223, -4.666], [-2.085, 3.612, -4.666], [0.0, 7.223, -4.666], [0.0, 0.0, -4.666], [2.085, 3.612, -4.666], [-4.17, 7.223, -2.112], [-2.085, 3.612, -2.112], [0.0, 7.223, -2.112], [0.0, 0.0, -2.112], [2.085, 3.612, -2.112], [-6.256, 8.427, -1.277], [-4.17, 4.816, -1.277], [-2.085, 8.427, -1.277], [4.17, 4.816, -1.277], [0.0, 4.816, -1.277], [-6.256, 8.427, 1.277], [-4.17, 4.816, 1.277], [-2.085, 8.427, 1.277], [4.17, 4.816, 1.277], [0.0, 4.816, 1.277], [-4.17, 7.223, 2.112], [-2.085, 3.612, 2.112], [0.0, 7.223, 2.112], [0.0, 0.0, 2.112], [2.085, 3.612, 2.112], [-4.17, 7.223, 4.666], [-2.085, 3.612, 4.666], [0.0, 7.223, 4.666], [0.0, 0.0, 4.666], [2.085, 3.612, 4.666], [-6.256, 8.427, 5.5], [-4.17, 4.816, 5.5], [-2.085, 8.427, 5.5], [4.17, 4.816, 5.5], [0.0, 4.816, 5.5], [4.17, 4.816, 8.037], [-6.249, 8.417, 8.037], [-4.2, 4.793, 8.06], [0.01, 4.812, 8.069], [-2.079, 8.428, 8.068], [-4.176, 7.212, 8.859], [-2.092, 3.602, 8.857], [-0.002, 0.024, 8.873], [2.111, 3.587, 8.874], [-0.016, 7.208, 8.912], [-0.002, 0.11, 11.416], [-2.06, 3.639, 11.403], [2.193, 3.528, 11.418], [-4.118, 7.206, 11.406], [-0.054, 7.177, 11.515], [0.092, 4.701, 12.144], [-2.123, 8.54, 12.151], [-4.174, 4.794, 12.212], [4.133, 4.856, 12.417], [-6.223, 8.344, 12.419], [0.281, 4.341, 14.366], [-2.345, 8.896, 14.37], [-2.819, 2.495, 14.375], [-5.485, 7.134, 14.386], [1.583, 2.112, 14.41], [4.711, 3.91, 14.418], [-4.159, 4.824, 14.427], [-1.014, 6.602, 14.734], [-1.934, 4.561, 15.613], [-3.263, 6.877, 15.614], [-0.128, 8.682, 15.62], [1.218, 6.37, 15.61], [-4.522, 9.132, 15.628], [2.468, 4.114, 15.621], [-0.6, 2.342, 15.617], [-7.705, 7.288, 15.621], [-2.859, 2.578, 16.814], [-5.446, 7.057, 16.824], [-4.159, 4.823, 16.863], [1.587, 2.092, 16.845], [4.701, 3.935, 16.851], [-2.35, 8.912, 16.865], [0.294, 4.337, 16.859], [-1.026, 6.627, 17.004], [-7.651, 7.306, 18.119], [-4.566, 9.088, 18.118], [-0.658, 2.337, 18.112], [2.509, 4.159, 18.114], [-1.948, 4.588, 18.146], [1.209, 6.397, 18.144], [-3.254, 6.863, 18.154], [-0.119, 8.665, 18.158], [4.717, 3.899, 19.34], [1.568, 2.133, 19.339], [-2.851, 2.565, 19.359], [0.275, 4.369, 19.343], [-4.163, 4.831, 19.375], [-1.025, 6.622, 19.422], [-5.456, 7.073, 19.37], [-2.34, 8.9, 19.364], [2.488, 4.146, 20.607], [-0.637, 2.336, 20.605], [1.181, 6.408, 20.635], [-1.942, 4.596, 20.634], [-0.123, 8.668, 20.648], [-3.244, 6.86, 20.649], [-7.682, 7.31, 20.618], [-4.545, 9.117, 20.617], [0.275, 4.365, 21.842], [-2.863, 2.573, 21.854], [-1.041, 6.644, 21.93], [-4.154, 4.822, 21.87], [-2.327, 8.885, 21.896], [-5.472, 7.1, 21.867], [4.696, 3.94, 21.84], [1.579, 2.105, 21.842]]}}, {"contact_face": "(100)", "contact_strains_percent": [1.0, -2.8], "area_angstrom2": 75.3, "formula": "Cd34Cu96S41", "electron_barrier_eV": 0.58, "hole_barrier_eV": 1.58, "interface_energy_J_per_m2": 0.89, "rough_electron_barrier_at_the_opposite_face_eV": 0.67, "k_mesh": [4, 4, 1], "largest_force_eV_per_angstrom": 0.024, "relaxation_settled": true, "thickest_mixed_layer_angstrom": 0.0, "contact_atoms": 96, "contact_atoms_over_3.6_angstrom_from_the_semiconductors": 66, "structure_from_the_learned_potential": {"lattice_angstrom": [[6.256, 3.612, 0.0], [-8.341, 7.223, 0.0], [5.334, -0.162, 39.51]], "species": ["Cu", "Cu", "Cu", "Cu", "Cu", "Cu", "Cu", "Cu", "Cu", "Cu", "Cu", "Cu", "Cu", "Cu", "Cu", "Cu", "Cu", "Cu", "Cu", "Cu", "Cu", "Cu", "Cu", "Cu", "S", "S", "S", "S", "S", "S", "Cd", "Cd", "Cd", "Cd", "Cd", "S", "S", "S", "S", "S", "Cd", "Cd", "Cd", "Cd", "Cd", "S", "S", "S", "S", "S", "Cd", "Cd", "Cd", "Cd", "Cd", "S", "S", "S", "S", "S", "Cd", "Cd", "Cd", "Cd", "Cd", "S", "S", "S", "S", "S", "Cd", "Cd", "Cd", "Cd", "Cd", "S", "S", "S", "S", "S", "Cd", "Cd", "Cd", "Cd", "Cd", "S", "S", "S", "S", "S", "Cd", "Cd", "Cd", "Cd", "S", "S", "S", "S", "S", "Cu", "Cu", "Cu", "Cu", "Cu", "Cu", "Cu", "Cu", "Cu", "Cu", "Cu", "Cu", "Cu", "Cu", "Cu", "Cu", "Cu", "Cu", "Cu", "Cu", "Cu", "Cu", "Cu", "Cu", "Cu", "Cu", "Cu", "Cu", "Cu", "Cu", "Cu", "Cu", "Cu", "Cu", "Cu", "Cu", "Cu", "Cu", "Cu", "Cu", "Cu", "Cu", "Cu", "Cu", "Cu", "Cu", "Cu", "Cu", "Cu", "Cu", "Cu", "Cu", "Cu", "Cu", "Cu", "Cu", "Cu", "Cu", "Cu", "Cu", "Cu", "Cu", "Cu", "Cu", "Cu", "Cu", "Cu", "Cu", "Cu", "Cu", "Cu", "Cu"], "cartesian_positions_angstrom": [[-0.2, 4.712, -14.615], [2.918, 6.513, -14.606], [-1.942, 7.722, -14.607], [1.534, 1.7, -14.607], [-5.075, 5.914, -14.602], [4.658, 3.504, -14.603], [-2.641, 5.314, -14.576], [-0.9, 2.3, -14.576], [-4.375, 8.322, -14.571], [0.491, 7.121, -14.57], [2.23, 4.109, -14.571], [-1.248, 10.129, -14.571], [-1.768, 3.807, -12.803], [-3.503, 6.808, -12.783], [1.359, 5.611, -12.78], [-0.037, 0.804, -12.783], [3.097, 2.593, -12.777], [-0.386, 8.627, -12.776], [-1.084, 6.205, -12.728], [0.65, 3.201, -12.725], [-2.812, 9.221, -12.714], [3.805, 5.017, -12.706], [-5.942, 7.419, -12.712], [-4.189, 4.417, -12.704], [0.475, 7.126, -11.331], [2.229, 4.089, -11.331], [-4.36, 8.284, -11.296], [-1.273, 10.161, -11.296], [-2.611, 5.293, -11.273], [-0.906, 2.339, -11.273], [-2.047, 3.638, -9.073], [-4.157, 7.217, -8.883], [-2.087, 10.854, -8.874], [2.109, 3.629, -8.766], [0.025, 7.238, -8.764], [-4.118, 4.825, -8.062], [4.202, 4.861, -8.061], [-0.011, 4.811, -8.057], [2.09, 1.216, -8.053], [-2.076, 8.427, -8.052], [-6.256, 8.427, -5.5], [-4.17, 4.816, -5.5], [-2.085, 8.427, -5.5], [4.17, 4.816, -5.5], [0.0, 4.816, -5.5], [-4.17, 7.223, -4.666], [-2.085, 3.612, -4.666], [0.0, 7.223, -4.666], [0.0, 0.0, -4.666], [2.085, 3.612, -4.666], [-4.17, 7.223, -2.112], [-2.085, 3.612, -2.112], [0.0, 7.223, -2.112], [0.0, 0.0, -2.112], [2.085, 3.612, -2.112], [-6.256, 8.427, -1.277], [-4.17, 4.816, -1.277], [-2.085, 8.427, -1.277], [4.17, 4.816, -1.277], [0.0, 4.816, -1.277], [-6.256, 8.427, 1.277], [-4.17, 4.816, 1.277], [-2.085, 8.427, 1.277], [4.17, 4.816, 1.277], [0.0, 4.816, 1.277], [-4.17, 7.223, 2.112], [-2.085, 3.612, 2.112], [0.0, 7.223, 2.112], [0.0, 0.0, 2.112], [2.085, 3.612, 2.112], [-4.17, 7.223, 4.666], [-2.085, 3.612, 4.666], [0.0, 7.223, 4.666], [0.0, 0.0, 4.666], [2.085, 3.612, 4.666], [-6.256, 8.427, 5.5], [-4.17, 4.816, 5.5], [-2.085, 8.427, 5.5], [4.17, 4.816, 5.5], [0.0, 4.816, 5.5], [-6.149, 8.29, 8.038], [-4.233, 4.969, 8.042], [4.226, 4.78, 8.04], [0.002, 4.878, 8.042], [-2.195, 8.357, 8.077], [-2.121, 3.626, 8.722], [2.084, 3.566, 8.722], [-2.056, 10.813, 8.935], [-0.002, 7.255, 8.946], [-4.17, 7.22, 9.07], [-2.186, 3.697, 11.176], [2.12, 3.452, 11.176], [-2.012, 10.741, 11.443], [-0.03, 7.326, 11.458], [4.072, 4.88, 12.088], [0.023, 4.679, 12.089], [-2.377, 8.256, 12.19], [-6.039, 8.346, 12.306], [-4.102, 5.03, 12.313], [-4.688, 6.921, 13.89], [-3.834, 9.292, 14.001], [-2.215, 6.445, 14.002], [2.712, 5.137, 14.037], [-0.428, 3.373, 14.039], [-2.898, 3.994, 14.055], [2.03, 2.681, 14.052], [0.25, 5.761, 14.079], [5.122, 4.548, 14.082], [-1.404, 8.791, 14.116], [0.928, 8.109, 14.124], [-7.107, 7.552, 14.123], [1.164, 4.226, 15.834], [-2.0, 2.484, 15.836], [3.569, 3.605, 15.838], [-1.334, 4.876, 15.84], [-0.598, 7.243, 15.872], [-2.353, 10.282, 15.871], [1.83, 6.619, 15.866], [0.407, 1.863, 15.866], [-3.747, 5.497, 15.867], [-5.439, 8.429, 15.866], [-6.176, 6.049, 15.884], [-3.048, 7.855, 15.888], [-2.875, 3.953, 17.669], [2.709, 5.14, 17.669], [0.964, 8.154, 17.677], [0.265, 5.736, 17.674], [-0.436, 3.364, 17.67], [-7.039, 7.57, 17.677], [-1.48, 8.761, 17.681], [-2.167, 6.357, 17.688], [5.113, 4.561, 17.672], [-3.905, 9.368, 17.688], [-4.609, 6.954, 17.699], [2.0, 2.734, 17.668], [1.828, 6.65, 19.487], [1.135, 4.245, 19.488], [-0.603, 7.255, 19.488], [-1.303, 4.85, 19.494], [-1.998, 2.448, 19.488], [-2.345, 10.273, 19.488], [-3.04, 7.86, 19.501], [-3.734, 5.45, 19.498], [3.562, 3.646, 19.494], [-5.474, 8.464, 19.498], [-6.17, 6.053, 19.489], [0.431, 1.846, 19.487], [0.264, 5.752, 21.301], [-0.433, 3.346, 21.307], [-2.168, 6.354, 21.309], [-2.866, 3.946, 21.304], [2.695, 5.152, 21.308], [-3.907, 9.367, 21.309], [-4.605, 6.956, 21.304], [0.957, 8.159, 21.306], [1.999, 2.744, 21.304], [-7.038, 7.56, 21.306], [-1.474, 8.763, 21.301], [5.127, 4.551, 21.301], [-1.301, 4.85, 23.116], [-1.996, 2.444, 23.111], [-3.734, 5.452, 23.111], [1.825, 6.656, 23.117], [1.131, 4.25, 23.112], [-5.471, 8.461, 23.111], [-6.167, 6.054, 23.115], [-0.605, 7.257, 23.111], [0.437, 1.841, 23.115], [-2.342, 10.267, 23.11], [-3.038, 7.858, 23.116], [3.563, 3.646, 23.117]]}, "structure_relaxed_in_r2scan": {"lattice_angstrom": [[6.256, 3.612, 0.0], [-8.341, 7.223, 0.0], [5.346, -0.151, 39.533]], "species": ["Cu", "Cu", "Cu", "Cu", "Cu", "Cu", "Cu", "Cu", "Cu", "Cu", "Cu", "Cu", "Cu", "Cu", "Cu", "Cu", "Cu", "Cu", "Cu", "Cu", "Cu", "Cu", "Cu", "Cu", "S", "S", "S", "S", "S", "S", "Cd", "Cd", "Cd", "Cd", "Cd", "S", "S", "S", "S", "S", "Cd", "Cd", "Cd", "Cd", "Cd", "S", "S", "S", "S", "S", "Cd", "Cd", "Cd", "Cd", "Cd", "S", "S", "S", "S", "S", "Cd", "Cd", "Cd", "Cd", "Cd", "S", "S", "S", "S", "S", "Cd", "Cd", "Cd", "Cd", "Cd", "S", "S", "S", "S", "S", "Cd", "Cd", "Cd", "Cd", "Cd", "S", "S", "S", "S", "S", "Cd", "Cd", "Cd", "Cd", "S", "S", "S", "S", "S", "Cu", "Cu", "Cu", "Cu", "Cu", "Cu", "Cu", "Cu", "Cu", "Cu", "Cu", "Cu", "Cu", "Cu", "Cu", "Cu", "Cu", "Cu", "Cu", "Cu", "Cu", "Cu", "Cu", "Cu", "Cu", "Cu", "Cu", "Cu", "Cu", "Cu", "Cu", "Cu", "Cu", "Cu", "Cu", "Cu", "Cu", "Cu", "Cu", "Cu", "Cu", "Cu", "Cu", "Cu", "Cu", "Cu", "Cu", "Cu", "Cu", "Cu", "Cu", "Cu", "Cu", "Cu", "Cu", "Cu", "Cu", "Cu", "Cu", "Cu", "Cu", "Cu", "Cu", "Cu", "Cu", "Cu", "Cu", "Cu", "Cu", "Cu", "Cu", "Cu"], "cartesian_positions_angstrom": [[-0.202, 4.711, -14.602], [2.911, 6.512, -14.593], [-1.944, 7.717, -14.593], [1.531, 1.695, -14.592], [-5.079, 5.912, -14.585], [4.654, 3.498, -14.592], [-2.645, 5.312, -14.574], [-0.906, 2.296, -14.578], [-4.376, 8.318, -14.568], [0.49, 7.118, -14.574], [2.23, 4.105, -14.572], [-1.254, 10.126, -14.573], [-1.766, 3.81, -12.794], [-3.503, 6.806, -12.763], [1.357, 5.613, -12.76], [-0.041, 0.805, -12.767], [3.098, 2.59, -12.754], [-0.386, 8.63, -12.758], [-1.08, 6.21, -12.716], [0.656, 3.204, -12.72], [-2.81, 9.221, -12.709], [3.802, 5.02, -12.707], [-5.941, 7.418, -12.701], [-4.191, 4.414, -12.697], [0.474, 7.128, -11.327], [2.233, 4.091, -11.33], [-4.355, 8.28, -11.291], [-1.278, 10.164, -11.296], [-2.608, 5.288, -11.274], [-0.904, 2.342, -11.28], [-2.042, 3.641, -9.082], [-4.152, 7.218, -8.899], [-2.08, 10.853, -8.892], [2.11, 3.628, -8.792], [0.026, 7.235, -8.788], [-4.116, 4.827, -8.054], [4.208, 4.859, -8.056], [-0.006, 4.811, -8.049], [2.093, 1.216, -8.045], [-2.072, 8.427, -8.045], [-6.256, 8.427, -5.5], [-4.17, 4.816, -5.5], [-2.085, 8.427, -5.5], [4.17, 4.816, -5.5], [0.0, 4.816, -5.5], [-4.17, 7.223, -4.666], [-2.085, 3.612, -4.666], [0.0, 7.223, -4.666], [0.0, 0.0, -4.666], [2.085, 3.612, -4.666], [-4.17, 7.223, -2.112], [-2.085, 3.612, -2.112], [0.0, 7.223, -2.112], [0.0, 0.0, -2.112], [2.085, 3.612, -2.112], [-6.256, 8.427, -1.277], [-4.17, 4.816, -1.277], [-2.085, 8.427, -1.277], [4.17, 4.816, -1.277], [0.0, 4.816, -1.277], [-6.256, 8.427, 1.277], [-4.17, 4.816, 1.277], [-2.085, 8.427, 1.277], [4.17, 4.816, 1.277], [0.0, 4.816, 1.277], [-4.17, 7.223, 2.112], [-2.085, 3.612, 2.112], [0.0, 7.223, 2.112], [0.0, 0.0, 2.112], [2.085, 3.612, 2.112], [-4.17, 7.223, 4.666], [-2.085, 3.612, 4.666], [0.0, 7.223, 4.666], [0.0, 0.0, 4.666], [2.085, 3.612, 4.666], [-6.256, 8.427, 5.5], [-4.17, 4.816, 5.5], [-2.085, 8.427, 5.5], [4.17, 4.816, 5.5], [0.0, 4.816, 5.5], [-6.147, 8.29, 8.038], [-4.233, 4.97, 8.041], [4.223, 4.782, 8.04], [0.003, 4.874, 8.041], [-2.198, 8.356, 8.075], [-2.124, 3.628, 8.715], [2.083, 3.561, 8.718], [-2.056, 10.811, 8.922], [-0.002, 7.254, 8.934], [-4.171, 7.219, 9.08], [-2.193, 3.701, 11.178], [2.118, 3.451, 11.181], [-2.012, 10.741, 11.445], [-0.033, 7.326, 11.46], [4.069, 4.882, 12.065], [0.018, 4.678, 12.071], [-2.385, 8.252, 12.175], [-6.031, 8.342, 12.294], [-4.107, 5.04, 12.298], [-4.695, 6.915, 13.884], [-3.832, 9.29, 14.006], [-2.211, 6.448, 14.008], [2.711, 5.146, 14.035], [-0.427, 3.363, 14.036], [-2.898, 4.001, 14.05], [2.035, 2.684, 14.045], [0.248, 5.753, 14.068], [5.116, 4.547, 14.068], [-1.406, 8.793, 14.1], [0.922, 8.105, 14.118], [-7.114, 7.553, 14.116], [1.17, 4.222, 15.832], [-2.0, 2.492, 15.834], [3.57, 3.595, 15.832], [-1.339, 4.882, 15.837], [-0.601, 7.239, 15.873], [-2.359, 10.281, 15.872], [1.834, 6.617, 15.863], [0.406, 1.867, 15.865], [-3.749, 5.505, 15.859], [-5.435, 8.421, 15.854], [-6.172, 6.052, 15.88], [-3.051, 7.853, 15.887], [-2.877, 3.954, 17.676], [2.714, 5.14, 17.678], [0.966, 8.152, 17.687], [0.268, 5.733, 17.677], [-0.433, 3.367, 17.681], [-7.041, 7.572, 17.69], [-1.477, 8.761, 17.687], [-2.162, 6.36, 17.704], [5.113, 4.564, 17.676], [-3.902, 9.373, 17.7], [-4.616, 6.951, 17.706], [1.999, 2.731, 17.675], [1.832, 6.646, 19.498], [1.141, 4.247, 19.5], [-0.598, 7.256, 19.496], [-1.304, 4.851, 19.509], [-1.994, 2.453, 19.5], [-2.344, 10.278, 19.498], [-3.043, 7.863, 19.515], [-3.729, 5.451, 19.513], [3.56, 3.647, 19.508], [-5.471, 8.466, 19.514], [-6.167, 6.052, 19.5], [0.431, 1.85, 19.499], [0.265, 5.753, 21.305], [-0.425, 3.352, 21.324], [-2.164, 6.361, 21.328], [-2.862, 3.947, 21.314], [2.701, 5.156, 21.327], [-3.905, 9.374, 21.331], [-4.605, 6.955, 21.318], [0.964, 8.159, 21.321], [1.998, 2.746, 21.314], [-7.03, 7.561, 21.321], [-1.474, 8.764, 21.302], [5.129, 4.556, 21.306], [-1.296, 4.857, 23.142], [-1.989, 2.45, 23.134], [-3.726, 5.453, 23.135], [1.831, 6.657, 23.139], [1.137, 4.256, 23.134], [-5.465, 8.466, 23.135], [-6.162, 6.051, 23.138], [-0.599, 7.262, 23.132], [0.442, 1.844, 23.137], [-2.338, 10.276, 23.132], [-3.035, 7.866, 23.138], [3.568, 3.654, 23.142]]}}, {"contact_face": "(111)", "contact_strains_percent": [0.1, 0.1], "area_angstrom2": 105.4, "formula": "Cd48Cu135S56", "electron_barrier_eV": 0.13, "hole_barrier_eV": 2.04, "interface_energy_J_per_m2": 0.89, "rough_electron_barrier_at_the_opposite_face_eV": 0.34, "k_mesh": [4, 4, 1], "largest_force_eV_per_angstrom": 0.055, "relaxation_settled": true, "thickest_mixed_layer_angstrom": 0.8, "contact_atoms": 135, "contact_atoms_over_3.6_angstrom_from_the_semiconductors": 95, "structure_from_the_learned_potential": {"lattice_angstrom": [[8.341, 7.223, 0.0], [-10.426, 3.612, 0.0], [1.763, -3.191, 39.688]], "species": ["Cu", "Cu", "Cu", "Cu", "Cu", "Cu", "Cu", "Cu", "Cu", "Cu", "Cu", "Cu", "Cu", "Cu", "Cu", "Cu", "Cu", "Cu", "Cu", "Cu", "Cu", "Cu", "Cu", "Cu", "Cu", "Cu", "Cu", "Cu", "Cu", "Cu", "Cu", "Cu", "Cu", "Cu", "Cu", "Cu", "Cu", "Cu", "S", "S", "S", "S", "S", "S", "S", "Cu", "Cd", "Cd", "Cd", "Cd", "Cd", "Cd", "Cd", "S", "S", "S", "S", "S", "S", "S", "Cd", "Cd", "Cd", "Cd", "Cd", "Cd", "Cd", "S", "S", "S", "S", "S", "S", "S", "Cd", "Cd", "Cd", "Cd", "Cd", "Cd", "Cd", "S", "S", "S", "S", "S", "S", "S", "Cd", "Cd", "Cd", "Cd", "Cd", "Cd", "Cd", "S", "S", "S", "S", "S", "S", "S", "Cd", "Cd", "Cd", "Cd", "Cd", "Cd", "Cd", "S", "S", "S", "S", "S", "S", "S", "Cd", "Cd", "Cd", "Cd", "Cd", "Cd", "Cd", "S", "S", "S", "S", "S", "S", "S", "Cd", "Cd", "Cd", "Cd", "Cu", "Cd", "Cd", "S", "S", "S", "S", "S", "S", "S", "Cu", "Cu", "Cu", "Cu", "Cu", "Cu", "Cu", "Cu", "Cu", "Cu", "Cu", "Cu", "Cu", "Cu", "Cu", "Cu", "Cu", "Cu", "Cu", "Cu", "Cu", "Cu", "Cu", "Cu", "Cu", "Cu", "Cu", "Cu", "Cu", "Cu", "Cu", "Cu", "Cu", "Cu", "Cu", "Cu", "Cu", "Cu", "Cu", "Cu", "Cu", "Cu", "Cu", "Cu", "Cu", "Cu", "Cu", "Cu", "Cu", "Cu", "Cu", "Cu", "Cu", "Cu", "Cu", "Cu", "Cu", "Cu", "Cu", "Cu", "Cu", "Cu", "Cu", "Cu", "Cu", "Cu", "Cu", "Cu", "Cu", "Cu", "Cu", "Cu", "Cu", "Cu", "Cu", "Cu", "Cu", "Cu", "Cu", "Cu", "Cu", "Cu", "Cu", "Cu", "Cu", "Cu", "Cu", "Cu", "Cu", "Cu", "Cu", "Cu", "Cu", "Cu", "Cu"], "cartesian_positions_angstrom": [[-0.245, 7.621, -15.242], [-8.051, 2.876, -15.238], [2.162, 8.368, -15.225], [-2.141, 9.323, -15.221], [-4.544, 8.567, -15.211], [1.034, 3.415, -15.197], [-0.8, 5.162, -15.201], [-2.654, 6.849, -15.207], [-5.089, 6.09, -15.199], [-7.486, 5.322, -15.193], [-1.338, 2.65, -15.181], [6.421, 7.418, -15.185], [4.002, 6.634, -15.182], [0.511, 0.98, -15.205], [-5.588, 3.622, -15.204], [-3.231, 4.385, -15.174], [1.629, 5.892, -15.176], [3.478, 4.198, -15.161], [-3.763, 1.925, -15.17], [-1.749, 4.137, -13.228], [-6.593, 2.535, -13.25], [2.494, 3.049, -13.212], [-0.718, 9.016, -13.236], [7.839, 7.101, -13.204], [3.562, 8.079, -13.193], [0.578, 4.837, -13.181], [1.208, 7.295, -13.168], [-3.62, 5.743, -13.148], [-3.098, 8.282, -13.164], [5.475, 6.312, -13.143], [-8.523, 4.287, -13.168], [-5.569, 7.471, -13.14], [-6.062, 5.027, -13.14], [-2.314, 1.546, -13.127], [-1.241, 6.571, -13.122], [-4.151, 3.288, -12.919], [2.991, 5.526, -12.899], [0.033, 2.484, -12.195], [-4.085, 7.169, -11.489], [4.144, 6.876, -11.442], [1.699, 4.009, -11.406], [-2.188, 3.028, -11.402], [-0.124, 7.669, -11.381], [-5.93, 3.634, -11.346], [-9.93, 3.987, -11.283], [0.333, 9.943, -11.173], [-4.166, 7.235, -8.933], [4.164, 7.188, -8.908], [-2.095, 3.566, -8.873], [2.068, 3.66, -8.865], [-0.016, 7.237, -8.84], [0.026, 0.029, -8.761], [-6.202, 3.624, -8.757], [-0.047, 4.828, -8.076], [4.179, 4.787, -8.065], [2.102, 8.41, -8.062], [-2.106, 8.447, -8.056], [-4.115, 4.844, -8.056], [-2.105, 1.165, -8.054], [-8.292, 4.87, -8.048], [-8.341, 4.816, -5.5], [4.17, 4.816, -5.5], [-4.17, 4.816, -5.5], [-2.085, 8.427, -5.5], [-2.085, 1.204, -5.5], [0.0, 4.816, -5.5], [2.085, 8.427, -5.5], [-6.256, 3.612, -4.666], [-4.17, 7.223, -4.666], [-2.085, 3.612, -4.666], [0.0, 7.223, -4.666], [0.0, 0.0, -4.666], [2.085, 3.612, -4.666], [4.17, 7.223, -4.666], [-6.256, 3.612, -2.112], [-4.17, 7.223, -2.112], [-2.085, 3.612, -2.112], [0.0, 7.223, -2.112], [0.0, 0.0, -2.112], [2.085, 3.612, -2.112], [4.17, 7.223, -2.112], [-8.341, 4.816, -1.277], [4.17, 4.816, -1.277], [-4.17, 4.816, -1.277], [-2.085, 8.427, -1.277], [-2.085, 1.204, -1.277], [0.0, 4.816, -1.277], [2.085, 8.427, -1.277], [-8.341, 4.816, 1.277], [4.17, 4.816, 1.277], [-4.17, 4.816, 1.277], [-2.085, 8.427, 1.277], [-2.085, 1.204, 1.277], [0.0, 4.816, 1.277], [2.085, 8.427, 1.277], [-6.256, 3.612, 2.112], [-4.17, 7.223, 2.112], [-2.085, 3.612, 2.112], [0.0, 7.223, 2.112], [0.0, 0.0, 2.112], [2.085, 3.612, 2.112], [4.17, 7.223, 2.112], [-6.256, 3.612, 4.666], [-4.17, 7.223, 4.666], [-2.085, 3.612, 4.666], [0.0, 7.223, 4.666], [0.0, 0.0, 4.666], [2.085, 3.612, 4.666], [4.17, 7.223, 4.666], [-8.341, 4.816, 5.5], [4.17, 4.816, 5.5], [-4.17, 4.816, 5.5], [-2.085, 8.427, 5.5], [-2.085, 1.204, 5.5], [0.0, 4.816, 5.5], [2.085, 8.427, 5.5], [-4.134, 4.844, 8.024], [-8.404, 4.843, 8.019], [-2.185, 1.201, 8.047], [2.171, 8.309, 8.026], [-2.04, 8.397, 8.027], [4.137, 4.894, 8.039], [-0.008, 4.789, 8.06], [-6.268, 3.585, 8.613], [-4.186, 7.263, 8.823], [-2.109, 3.62, 8.957], [8.289, 7.205, 8.804], [2.094, 3.601, 8.936], [0.037, 7.206, 8.919], [4.192, 7.206, 9.071], [-6.337, 3.528, 11.053], [-4.343, 7.395, 11.304], [-2.304, 3.72, 11.478], [8.144, 7.05, 11.286], [4.252, 7.28, 11.399], [2.124, 3.409, 11.453], [0.294, 7.242, 11.427], [-4.516, 4.967, 12.151], [-8.438, 4.51, 12.111], [2.427, 8.5, 12.112], [-2.17, 1.185, 12.164], [4.037, 5.072, 12.223], [-2.055, 8.215, 12.207], [0.007, 4.764, 12.235], [3.468, 6.559, 14.145], [1.577, 8.284, 14.192], [-1.921, 2.548, 14.156], [2.964, 4.099, 14.169], [-3.734, 4.272, 14.195], [-0.247, 10.056, 14.223], [-4.353, 1.793, 14.164], [0.523, 3.375, 14.194], [2.392, 1.669, 14.211], [-0.818, 7.571, 14.196], [-2.666, 9.266, 14.203], [-1.348, 5.039, 14.194], [5.36, 4.852, 14.178], [1.031, 5.824, 14.196], [5.89, 7.327, 14.188], [-0.025, 0.902, 14.225], [-3.195, 6.772, 14.204], [-6.171, 3.525, 14.252], [-5.585, 5.974, 14.177], [-2.333, 3.967, 16.196], [1.952, 3.049, 16.202], [0.613, 7.22, 16.203], [4.911, 6.269, 16.207], [2.483, 5.509, 16.209], [-3.674, 8.167, 16.22], [-0.47, 2.288, 16.224], [7.318, 7.011, 16.223], [-4.739, 3.208, 16.237], [-1.785, 6.442, 16.229], [-9.043, 4.185, 16.273], [-2.906, 1.51, 16.231], [-7.171, 2.459, 16.25], [-1.232, 8.943, 16.256], [3.044, 7.949, 16.219], [-4.187, 5.697, 16.245], [-6.615, 4.936, 16.239], [4.367, 3.764, 16.222], [0.079, 4.747, 16.282], [3.921, 5.184, 18.255], [-4.645, 7.084, 18.298], [6.33, 5.945, 18.295], [-1.457, 1.194, 18.27], [-2.237, 7.848, 18.275], [-1.686, 10.319, 18.314], [0.958, 1.965, 18.296], [-0.364, 6.147, 18.294], [0.189, 8.605, 18.304], [-7.605, 3.854, 18.302], [3.365, 2.711, 18.294], [1.513, 4.426, 18.289], [2.047, 6.898, 18.281], [-5.735, 2.137, 18.284], [-5.187, 4.611, 18.286], [4.469, 7.653, 18.291], [-3.319, 2.907, 18.293], [-2.772, 5.369, 18.292], [-0.917, 3.664, 18.292], [5.341, 4.867, 20.353], [-3.221, 6.77, 20.353], [-2.672, 9.236, 20.374], [-0.034, 0.876, 20.361], [-0.808, 7.534, 20.351], [-0.252, 9.998, 20.371], [-8.043, 5.243, 20.369], [1.064, 5.821, 20.347], [1.62, 8.29, 20.36], [-6.176, 3.534, 20.359], [-5.633, 6.0, 20.358], [2.936, 4.108, 20.344], [3.484, 6.577, 20.338], [-4.307, 1.828, 20.35], [-3.761, 4.299, 20.362], [5.901, 7.342, 20.355], [-1.895, 2.588, 20.356], [-1.35, 5.058, 20.355], [0.519, 3.35, 20.352], [-3.666, 8.157, 22.444], [-1.796, 6.454, 22.407], [-1.245, 8.915, 22.436], [-9.038, 4.168, 22.436], [0.621, 7.213, 22.41], [-7.158, 2.456, 22.431], [-6.614, 4.922, 22.444], [2.498, 5.506, 22.397], [3.058, 7.973, 22.418], [-4.748, 3.221, 22.422], [-4.21, 5.687, 22.428], [4.355, 3.782, 22.419], [4.914, 6.261, 22.414], [-2.878, 1.513, 22.421], [-2.333, 3.98, 22.436], [7.32, 7.023, 22.445], [-0.467, 2.268, 22.418], [0.078, 4.742, 22.411], [1.95, 3.029, 22.418]]}, "structure_relaxed_in_r2scan": {"lattice_angstrom": [[8.341, 7.223, 0.0], [-10.426, 3.612, 0.0], [1.758, -3.228, 39.681]], "species": ["Cu", "Cu", "Cu", "Cu", "Cu", "Cu", "Cu", "Cu", "Cu", "Cu", "Cu", "Cu", "Cu", "Cu", "Cu", "Cu", "Cu", "Cu", "Cu", "Cu", "Cu", "Cu", "Cu", "Cu", "Cu", "Cu", "Cu", "Cu", "Cu", "Cu", "Cu", "Cu", "Cu", "Cu", "Cu", "Cu", "Cu", "Cu", "S", "S", "S", "S", "S", "S", "S", "Cu", "Cd", "Cd", "Cd", "Cd", "Cd", "Cd", "Cd", "S", "S", "S", "S", "S", "S", "S", "Cd", "Cd", "Cd", "Cd", "Cd", "Cd", "Cd", "S", "S", "S", "S", "S", "S", "S", "Cd", "Cd", "Cd", "Cd", "Cd", "Cd", "Cd", "S", "S", "S", "S", "S", "S", "S", "Cd", "Cd", "Cd", "Cd", "Cd", "Cd", "Cd", "S", "S", "S", "S", "S", "S", "S", "Cd", "Cd", "Cd", "Cd", "Cd", "Cd", "Cd", "S", "S", "S", "S", "S", "S", "S", "Cd", "Cd", "Cd", "Cd", "Cd", "Cd", "Cd", "S", "S", "S", "S", "S", "S", "S", "Cd", "Cd", "Cd", "Cd", "Cu", "Cd", "Cd", "S", "S", "S", "S", "S", "S", "S", "Cu", "Cu", "Cu", "Cu", "Cu", "Cu", "Cu", "Cu", "Cu", "Cu", "Cu", "Cu", "Cu", "Cu", "Cu", "Cu", "Cu", "Cu", "Cu", "Cu", "Cu", "Cu", "Cu", "Cu", "Cu", "Cu", "Cu", "Cu", "Cu", "Cu", "Cu", "Cu", "Cu", "Cu", "Cu", "Cu", "Cu", "Cu", "Cu", "Cu", "Cu", "Cu", "Cu", "Cu", "Cu", "Cu", "Cu", "Cu", "Cu", "Cu", "Cu", "Cu", "Cu", "Cu", "Cu", "Cu", "Cu", "Cu", "Cu", "Cu", "Cu", "Cu", "Cu", "Cu", "Cu", "Cu", "Cu", "Cu", "Cu", "Cu", "Cu", "Cu", "Cu", "Cu", "Cu", "Cu", "Cu", "Cu", "Cu", "Cu", "Cu", "Cu", "Cu", "Cu", "Cu", "Cu", "Cu", "Cu", "Cu", "Cu", "Cu", "Cu", "Cu", "Cu", "Cu"], "cartesian_positions_angstrom": [[-0.244, 7.623, -15.236], [-8.05, 2.879, -15.242], [2.169, 8.371, -15.231], [-2.137, 9.324, -15.216], [-4.537, 8.571, -15.196], [1.034, 3.423, -15.191], [-0.798, 5.164, -15.197], [-2.654, 6.857, -15.194], [-5.089, 6.099, -15.186], [-7.489, 5.325, -15.2], [-1.334, 2.654, -15.168], [6.425, 7.428, -15.186], [4.006, 6.642, -15.17], [0.514, 0.988, -15.201], [-5.585, 3.628, -15.195], [-3.229, 4.394, -15.174], [1.628, 5.896, -15.179], [3.482, 4.208, -15.16], [-3.766, 1.931, -15.166], [-1.75, 4.14, -13.214], [-6.595, 2.524, -13.248], [2.499, 3.046, -13.211], [-0.711, 9.022, -13.239], [7.845, 7.107, -13.2], [3.568, 8.075, -13.181], [0.575, 4.843, -13.17], [1.206, 7.287, -13.174], [-3.626, 5.736, -13.138], [-3.08, 8.283, -13.144], [5.477, 6.308, -13.136], [-8.514, 4.283, -13.173], [-5.566, 7.476, -13.128], [-6.064, 5.022, -13.14], [-2.317, 1.539, -13.125], [-1.239, 6.576, -13.113], [-4.156, 3.289, -12.935], [2.994, 5.523, -12.905], [0.041, 2.463, -12.28], [-4.08, 7.162, -11.48], [4.142, 6.858, -11.438], [1.693, 4.013, -11.414], [-2.208, 3.009, -11.412], [-0.11, 7.679, -11.387], [-5.921, 3.639, -11.353], [-9.936, 3.992, -11.28], [0.329, 9.973, -11.191], [-4.177, 7.229, -8.94], [4.166, 7.193, -8.925], [-2.098, 3.583, -8.916], [2.078, 3.636, -8.905], [-0.016, 7.212, -8.869], [-0.003, 0.012, -8.795], [-6.222, 3.613, -8.79], [-0.039, 4.812, -8.061], [4.172, 4.79, -8.052], [2.094, 8.403, -8.048], [-2.104, 8.431, -8.044], [-4.132, 4.834, -8.044], [-2.112, 1.178, -8.039], [-8.31, 4.854, -8.032], [-8.341, 4.816, -5.5], [4.17, 4.816, -5.5], [-4.17, 4.816, -5.5], [-2.085, 8.427, -5.5], [-2.085, 1.204, -5.5], [0.0, 4.816, -5.5], [2.085, 8.427, -5.5], [-6.256, 3.612, -4.666], [-4.17, 7.223, -4.666], [-2.085, 3.612, -4.666], [0.0, 7.223, -4.666], [0.0, 0.0, -4.666], [2.085, 3.612, -4.666], [4.17, 7.223, -4.666], [-6.256, 3.612, -2.112], [-4.17, 7.223, -2.112], [-2.085, 3.612, -2.112], [0.0, 7.223, -2.112], [0.0, 0.0, -2.112], [2.085, 3.612, -2.112], [4.17, 7.223, -2.112], [-8.341, 4.816, -1.277], [4.17, 4.816, -1.277], [-4.17, 4.816, -1.277], [-2.085, 8.427, -1.277], [-2.085, 1.204, -1.277], [0.0, 4.816, -1.277], [2.085, 8.427, -1.277], [-8.341, 4.816, 1.277], [4.17, 4.816, 1.277], [-4.17, 4.816, 1.277], [-2.085, 8.427, 1.277], [-2.085, 1.204, 1.277], [0.0, 4.816, 1.277], [2.085, 8.427, 1.277], [-6.256, 3.612, 2.112], [-4.17, 7.223, 2.112], [-2.085, 3.612, 2.112], [0.0, 7.223, 2.112], [0.0, 0.0, 2.112], [2.085, 3.612, 2.112], [4.17, 7.223, 2.112], [-6.256, 3.612, 4.666], [-4.17, 7.223, 4.666], [-2.085, 3.612, 4.666], [0.0, 7.223, 4.666], [0.0, 0.0, 4.666], [2.085, 3.612, 4.666], [4.17, 7.223, 4.666], [-8.341, 4.816, 5.5], [4.17, 4.816, 5.5], [-4.17, 4.816, 5.5], [-2.085, 8.427, 5.5], [-2.085, 1.204, 5.5], [0.0, 4.816, 5.5], [2.085, 8.427, 5.5], [-4.137, 4.841, 8.037], [-8.395, 4.846, 8.033], [-2.185, 1.2, 8.06], [2.165, 8.323, 8.041], [-2.053, 8.417, 8.037], [4.142, 4.904, 8.047], [-0.015, 4.791, 8.064], [-6.268, 3.59, 8.619], [-4.188, 7.261, 8.801], [-2.104, 3.618, 8.938], [8.292, 7.221, 8.8], [2.092, 3.617, 8.899], [0.021, 7.21, 8.874], [4.184, 7.213, 9.067], [-6.323, 3.536, 11.089], [-4.304, 7.392, 11.309], [-2.276, 3.715, 11.496], [8.16, 7.126, 11.318], [4.217, 7.267, 11.424], [2.126, 3.474, 11.446], [0.245, 7.251, 11.407], [-4.475, 4.971, 12.11], [-8.417, 4.594, 12.06], [2.377, 8.47, 12.066], [-2.22, 1.186, 12.137], [4.072, 5.069, 12.202], [-2.055, 8.285, 12.18], [0.009, 4.796, 12.226], [3.472, 6.57, 14.161], [1.595, 8.304, 14.189], [-1.91, 2.559, 14.165], [2.956, 4.104, 14.177], [-3.75, 4.284, 14.189], [-0.243, 10.045, 14.289], [-4.344, 1.811, 14.222], [0.523, 3.373, 14.211], [2.391, 1.655, 14.208], [-0.817, 7.571, 14.202], [-2.664, 9.273, 14.213], [-1.354, 5.048, 14.207], [5.359, 4.86, 14.19], [1.032, 5.835, 14.218], [5.9, 7.34, 14.193], [-0.016, 0.905, 14.277], [-3.198, 6.776, 14.253], [-6.173, 3.534, 14.298], [-5.594, 5.979, 14.215], [-2.334, 3.972, 16.209], [1.953, 3.046, 16.22], [0.617, 7.227, 16.221], [4.912, 6.273, 16.223], [2.488, 5.502, 16.22], [-3.673, 8.168, 16.247], [-0.473, 2.295, 16.248], [7.32, 7.018, 16.247], [-4.736, 3.216, 16.262], [-1.775, 6.449, 16.25], [-9.039, 4.182, 16.306], [-2.9, 1.508, 16.254], [-7.161, 2.455, 16.285], [-1.24, 8.935, 16.284], [3.047, 7.942, 16.241], [-4.188, 5.697, 16.272], [-6.62, 4.934, 16.265], [4.369, 3.774, 16.241], [0.081, 4.747, 16.287], [3.915, 5.179, 18.269], [-4.653, 7.074, 18.324], [6.326, 5.94, 18.315], [-1.462, 1.187, 18.293], [-2.244, 7.839, 18.298], [-1.692, 10.308, 18.337], [0.955, 1.96, 18.316], [-0.366, 6.137, 18.307], [0.186, 8.597, 18.324], [-7.611, 3.846, 18.332], [3.363, 2.702, 18.311], [1.507, 4.419, 18.302], [2.042, 6.89, 18.3], [-5.736, 2.125, 18.305], [-5.188, 4.604, 18.306], [4.47, 7.647, 18.308], [-3.322, 2.903, 18.314], [-2.775, 5.36, 18.307], [-0.92, 3.661, 18.305], [5.343, 4.864, 20.36], [-3.218, 6.764, 20.364], [-2.67, 9.228, 20.391], [-0.026, 0.871, 20.367], [-0.806, 7.526, 20.358], [-0.249, 9.992, 20.384], [-8.037, 5.238, 20.385], [1.068, 5.815, 20.356], [1.626, 8.284, 20.38], [-6.166, 3.525, 20.362], [-5.629, 5.991, 20.374], [2.941, 4.101, 20.353], [3.486, 6.571, 20.342], [-4.298, 1.821, 20.358], [-3.754, 4.296, 20.382], [5.907, 7.338, 20.374], [-1.887, 2.579, 20.367], [-1.343, 5.053, 20.364], [0.521, 3.347, 20.36], [-3.669, 8.145, 22.445], [-1.795, 6.44, 22.41], [-1.24, 8.902, 22.432], [-9.037, 4.153, 22.438], [0.618, 7.2, 22.408], [-7.154, 2.447, 22.429], [-6.61, 4.906, 22.442], [2.499, 5.491, 22.395], [3.066, 7.958, 22.415], [-4.746, 3.207, 22.424], [-4.202, 5.681, 22.434], [4.359, 3.767, 22.416], [4.913, 6.251, 22.408], [-2.877, 1.504, 22.426], [-2.327, 3.968, 22.434], [7.328, 7.011, 22.449], [-0.462, 2.256, 22.42], [0.08, 4.728, 22.414], [1.949, 3.017, 22.415]]}}], "notes_on_the_results": {"notes": ["in cells 1, 2, 3 and 4 the two interfaces together are rich in the semiconductor's anions, as the search could choose among a face's endings and add atoms; a real contact with fewer to draw on could have another barrier", "at electron barriers under 0.18 eV the Fermi level is inside r²SCAN's own conduction band, whose electrons may hold the barrier up", "the search could add or remove atoms at the chemical potentials given, as if from a reservoir, and the interface energy includes what that gained; had the two crystals been their only source, with pure elements left over, the same cells would give 1.37 J/m², or less if those elements reacted in turn", "the calculated gap is 0.2 to 0.4 eV narrower than the measured one"]}, "run_times": ["structure search with the learned potential PET-MAD, 8 runs (104 to 239 atoms): 385 to 1,312 s each on 16 vCPUs (AMD EPYC, Intel Xeon).", "r²SCAN relaxation in our DFT code, 3 runs (155 to 190 atoms): 281 to 449 s each on 16 vCPUs (AMD EPYC).", "r²SCAN single point in our DFT code (190 atoms): 1,308 s on 60 vCPUs (Intel Xeon).", "r²SCAN single point in our DFT code (155 atoms): 526 s on 16 vCPUs (AMD EPYC).", "r²SCAN single point in our DFT code, 2 runs (171 to 239 atoms): 358 to 763 s each on 60 vCPUs (AMD EPYC, Intel Xeon).", "r²SCAN relaxation in our DFT code (239 atoms): 590 s on 60 vCPUs (Intel Xeon)."]}